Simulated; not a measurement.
{"formula": "MnPd4Sb", "space_group": "C2/m", "property": "magnetocrystalline anisotropy and orbital moments", "method": {"name": "r²SCAN with spin–orbit coupling, in the projected form, by second variation, summed by tetrahedra", "program": "dft", "known_error": "On 20 ferromagnetic metals in our tests, given their measured structures and orders, it had the measured easy direction for 16 and the anisotropy constant within a factor of two for 10, but another order can reverse its sign. r²SCAN has no unique form for spins that can tilt. On 60 random magnets with small cells, in the DFT code but with smearing, older PAW data and coarser k-meshes, the spin–orbit part in its multicollinear form, which we trust less, differed from the projected form's by a median of 21%, and had the other sign for 6. In the projected form, second variation came within 10% of self-consistent runs for 56 of the 58 of those that had both."}, "notes": ["The anisotropy field is 2K/M, the magnetic hardness is √(K/μ₀M²), and the bound on the energy product is for a coercivity as large as that field.", "The anisotropy is for 0 K, and includes the dipolar energy. We haven't tested the orbital moments against measurements.", "An element's sites are numbered as they come in the structure.", "The remaining notes are on the crystal's structure and ground state.", "r²SCAN can give a metal moments that are too large, or that the real one lacks, and can choose the wrong order."], "caution": "The crystal's structure or ground state is in some doubt; see the notes after the results.", "values": {"anisotropy_constant_MJ_per_m3": 0.1, "anisotropy_energy_meV_per_magnetic_atom": 0.061, "easy_axis": "[0.97 0 1]", "hard_axis": "[−0.27 0 1]", "direction_is_clear_of_the_k_point_error": true, "anisotropy_field_T": 0.48, "magnetic_hardness_parameter": 0.67, "bound_on_the_energy_product_kJ_per_m3": 57, "spin_magnetisation_T": 0.54, "orbital_moments_μB": {"spins along [0.97 0 1]": {"Mn": 0.017, "Pd1": 0.007, "Pd2": -0.004}, "spins along b": {"Mn": 0.017, "Pd1": 0.005, "Pd2": -0.001}}}, "structure": {"cell": {"a": 9.06, "b": 3.826, "c": 5.795, "beta": 109.06}, "sites": [["Mn", "2a", 0, 0, 0], ["Pd", "4i", 0.3341, 0, 0.1633], ["Pd", "4i", 0.3394, 0, 0.6745], ["Sb", "2c", 0, 0, 0.5]], "relaxed_in": "r²SCAN", "starting_structure": "a calculated one from the Alexandria database"}, "ground_state": {"method": "r²SCAN", "program": "dft", "energy_above_hull_meV_per_atom": 66, "magnetic_order": "ferromagnetic", "kind_of_order_is_decided_in_this_method": false}, "notes_on_the_results": {"notes": ["Spin–orbit coupling is added to the collinear state by second variation. In r²SCAN the spin moments within atomic spheres are Mn 4.15, Pd1 0.09, Pd2 0.03, Sb −0.06 μB.", "The easiest direction is [0.97 0 1]. Spins along b cost 0.061 meV per magnetic atom more, and along [−0.27 0 1], the hardest, 0.077. The barrier between the first two is K = 0.103 MJ/m³, to within about 0.033 from the k-points and how they are summed.", "In meV per magnetic atom, the energy along b less that along [0.97 0 1] is made of +0.076 from spin–orbit coupling in second variation with smearing, +0.014 from removing the smearing and −0.029 from the dipolar fields between the atoms (without a sample's shape). Half the change in each element's spin–orbit energy is Mn −0.010, Pd +0.042, Sb +0.034. That splits what two elements cause together equally between them, and would add up to the first part if second order were exact.", "Orbital moments are means over a site's atoms, projected on orthogonalised (Löwdin) atomic orbitals, in second variation, and positive where parallel to the atom's spin.", "The dipolar part is summed over the spin density of the run without spin–orbit coupling. It leaves out each atom's field on itself, taking an atom to be all the points that lie nearest to it.", "In its projected form, r²SCAN sees the spin density only along the direction that is being tested, so a tilt of the spins away from that direction has no exchange field.", "The finest k-mesh has 3,600 points. The directions' energies are summed on it by tetrahedra, which have no smearing but converge more slowly with the k-mesh. The density, the spin and orbital moments and the elements' shares have a Gaussian smearing of 0.1 eV. The PAW data and the cutoff, of 528 eV, are the defaults of the DFT code.", "The remaining notes are on the crystal's structure and ground state.", "The magnetic order is undecided, since the lowest states are too close to rank with confidence."]}, "run_times": {"this_property": ["r²SCAN single point (6 atoms, 450 k-points, spin-polarised): 24 s on 4 vCPUs (Intel Xeon).", "NumPy and SciPy, dipolar sum over the spin density: 3 s on 4 vCPUs (Intel Xeon).", "r²SCAN single point with force-theorem magnetic anisotropy, continued from the converged state (6 atoms, 450 k-points, 3,600-point k-mesh for the non-self-consistent bands, spin-polarised): 12 min on 4 vCPUs (Intel Xeon).", "Together these used 50 vCPU-minutes."]}}